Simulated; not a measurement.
{"formula": "CaEuFeNbO6", "space_group": "F-43m", "property": "plasma frequency and Fermi velocity", "method": {"name": "r²SCAN+U (U = 2.5 eV on Fe)", "program": "The DFT code and BoltzTraP2 26.3.1", "known_error": "In our tests on 28 metals, its plasma frequencies missed the measured ones by 13% in the median and were mostly too high, most of all in the magnets Fe and FeSn, at 1.7 and 2.6 times the measured."}, "notes": ["BoltzTraP2 interpolated the bands from 165 irreducible k-points. The sums over the Fermi surface are at 300 K, without spin–orbit coupling. The plasma frequency is Drude's, unscreened. All electrons are taken to have one mean free path λ, which isn't calculated. Correlations that make electrons heavier are left out.", "These figures depend on the U, and this method can leave a real Mott insulator metallic.", "These are the figures of the magnetic order that is given, and can change much with that order.", "The remaining notes are on the crystal's structure and ground state.", "r²SCAN can make the volume of a compound of divalent Eu 5% too small.", "r²SCAN+U can choose the wrong magnetic order, or give one to a crystal that really has none."], "caution": "Some of these results are doubtful; see the notes after them.", "structure": {"cell": {"a": 7.903}, "sites": [["Ca", "4a", 0, 0, 0], ["Eu", "4b", 0.5, 0.5, 0.5], ["Fe", "4c", 0.25, 0.25, 0.25], ["Nb", "4d", 0.75, 0.75, 0.75], ["O", "24g", 0.5012, 0.25, 0.25]], "relaxed_in": "r²SCAN+U (U = 2.5 eV on Fe)", "starting_structure": "a calculated one from the Alexandria database"}, "values": {"plasma_frequency_eV": 0.5, "rms_fermi_velocity_1e5_m_per_s": 1.11, "resistivity_times_mean_free_path_1e-16_ohm_m2": 340, "spin_polarisation_of_current_percent": 100}, "ground_state": {"method": "r²SCAN+U", "program": "dft", "energy_above_hull_meV_per_atom": 89, "magnetic_order": "ferrimagnetic"}, "notes_on_the_results": {"notes": ["The mean plasma frequency is 0.50 eV for the majority spin and 0.00 eV for the minority spin, which add in squares. In these sums the two spins have 0.09 and 0.00 states per eV and atom. With one relaxation time, the current's spin polarisation is 100%, in favour of the majority spin.", "r²SCAN+U puts europium's filled 4f states too high, so the real crystal may be a semiconductor, with no Fermi surface.", "In this method it has few carriers, whose number rests on a slight overlap of the bands, so these figures are only rough.", "The remaining notes are on the crystal's structure and ground state.", "r²SCAN puts europium's filled 4f states too high, which often closes a gap, and then makes its magnetic order unreliable. In that functional the crystal's electrons nearly fill whole bands, so the real one may well be a semiconductor."]}, "run_times": {"this_property": ["r²SCAN+U single point with band energies (10 atoms, 9×9×9 k-mesh, bands at 35 k-points, spin-polarised): 31 s on 4 vCPUs (Intel Xeon).", "r²SCAN+U single point with band energies, 4 runs (10 atoms, 9×9×9 k-mesh, spin-polarised): from 19 s (bands at 72 k-points) to 45 s (bands at 320 k-points) on 16 vCPUs, summing to 2.2 min.", "BoltzTraP2, band interpolation and Boltzmann transport, 3 runs (10 atoms, 10 bands): from 5 s (35 irreducible k-points) to 7 s (165 irreducible k-points) on 4 vCPUs (AMD EPYC), summing to 17 s.", "Together these used 38 vCPU-minutes."]}}